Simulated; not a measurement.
{"formula": "Ir2S3", "space_group": "Pbcn", "property": "point defect", "of": {"defect": "N on S's site", "site": ["S", "4c", 0, 0.5452, 0.25]}, "method": {"name": "HSE06 supercell at one k-point, with the atoms held where r²SCAN left them after a search in PBEsol, and corrected for its size", "program": "VASP 6.6.1, with our DFT code for the band gap and the permittivities, and pydefect 0.10.1 for the correction", "known_error": "Only two deep acceptors' levels were checked, which were 0.06 and 0.13 eV deeper than measured."}, "notes": ["This method has missed carriers that trap themselves on low-spin Co in its oxides, so it may miss one on Ir here, and a level near a band edge may in truth be deeper.", "Only the nearest neighbours are listed, so longer bonds may be left out."], "caution": "Some of these results are doubtful; see the notes after them.", "values": {"host_band_gap_eV": 1.78}, "structure": {"cell": {"a": 8.502, "b": 6.027, "c": 6.167}, "sites": [["Ir", "8d", 0.1078, 0.2493, 0.0297], ["S", "4c", 0, 0.5452, 0.25], ["S", "8d", 0.1502, 0.1093, 0.391]], "relaxed_in": "r²SCAN", "starting_structure": "a calculated one from the Materials Project"}, "ground_state": {"method": "r²SCAN", "program": "our DFT code", "energy_above_hull_meV_per_atom": 0, "magnetic_order": "none"}, "notes_on_the_results": {"notes": ["Charges from +1 to −1 were calculated, in a supercell of 80 atoms whose images lie 12.1 Å apart. There, at one mean-value k-point, away from Γ, VASP relaxed eight defect structures with PBEsol, and then, with r²SCAN, the best at each charge that the defect held. A relaxation stops, often at its first step in the second functional, once it is predicted to gain under 4 meV more in the first or 8 meV in the second, and that gain is counted. One that runs out of steps may have up to 50 meV left. The size correction (after Kumagai and Oba) uses a static permittivity of 16.7 to 18.4 by axis. Of two sites it is on the one that is lowest at a charge of −1, by 0.36 eV in PBEsol. Its other charges were started only there, and on another site its levels may differ.", "VASP then ran HSE06 on three of the defect's structures and on the perfect cell, with the atoms held. Those are the states that were stable in r²SCAN or might become so, and the hybrid hasn't tested any other charge. The valence-band top is the perfect cell's highest level, moved by r²SCAN's step from its k-point to the true top, and the gap of 1.8 eV is HSE06's by our DFT code. These values leave out spin–orbit coupling, which narrows the ground state's gap by 0.04 eV.", "As the Fermi level rises through the gap, the defect's charge goes from +1 to 0, then −1. (+1/0) lies 0.12 eV above the valence-band top and 1.66 eV below the conduction-band bottom. (0/−1) lies 0.46 eV above the valence-band top and 1.32 eV below the conduction-band bottom.", "Counting from the valence-band top, the study from r²SCAN's energies, in the same gap, has (+1/0) at 0.36 eV; (0/−1) at 0.50 eV. Not all of that study's levels are settled.", "At a charge of −1, it has 4 Ir at 2.17 to 2.31 Å, where S had 4 Ir at 2.31 to 2.42 Å. At a charge of 0, with one unpaired electron and 51% of the atoms' spin on one N, it has 3 Ir at 2.06 to 2.26 Å, where S had 4 Ir at 2.31 to 2.42 Å (of which 1 Ir is now 2.66 Å away). At a charge of +1, it has 3 Ir at 1.98 to 2.21 Å, where S had 4 Ir at 2.31 to 2.42 Å (of which 1 Ir is now 2.88 Å away), and lies 0.4 Å off the site.", "Another form of this crystal is 1 meV per atom lower, so this one may be unstable to a distortion that this supercell can't hold.", "The remaining notes are on the crystal's structure and ground state.", "At its size, the gap in r²SCAN is typically 20 to 40% too narrow, by our tests, and can be under half the real one."]}, "run_times": {"this_property": ["Our DFT code, r²SCAN single point (20 atoms, 36 k-points): 16 s on 4 vCPUs (AMD EPYC).", "Our DFT code, HSE06 single point with band energies (20 atoms, 64 k-points, bands at 3 k-points): 4.0 min on 16 vCPUs (AMD EPYC).", "Our DFT code, r²SCAN single point with band energies (20 atoms, 64 k-points, bands at 4 k-points): 18 s on 4 vCPUs (AMD EPYC).", "Our DFT code, r²SCAN DFPT Γ-point phonons, permittivity and Born charges with their ground state (20 atoms, 72 k-points, further k-points of its own for the field's response): 2.4 min on 16 vCPUs (AMD EPYC).", "pydefect, finite-size charge corrections, 9 runs: 2 to 3 s each on 4 vCPUs, summing to 22 s.", "Its runs, timed or not, include those on the perfect crystal, and the semilocal search for the defect's structures."]}}